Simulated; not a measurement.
{"formula": "Zr4PdSn", "space_group": "P4/mcc", "property": "relaxed structure and formation energy", "method": {"name": "r²SCAN", "program": "dft", "known_error": "On alloys and other crystals with few anions or none in our tests, it missed measured formation enthalpies by 0.05 eV per atom and volumes by 1.5% on average. Its competing phases and elements may have used any of our builds. Put on one zero, their energies agreed within 0.13 meV per atom in nine of ten, but about one magnetic run in fifty ended in another state."}, "notes": ["A learned potential took the relaxation's first steps, and DFT finished it. No distortion of lower symmetry was looked for, except any that an order of spins or orbitals brings, so the crystal may be unstable against one.", "The values with spin–orbit coupling rest on a further run, with no atom moved. All the others leave it out.", "The hull is built from a list of measured and predicted phases of these elements, in the same method. Most of those were relaxed by a learned potential and then loosely by DFT, which in a few left the potential's cell as it was.", "In our tests the cohesive energies of 22 transition metals missed by 0.4 eV per atom on average, and a compound carries its elements' errors in proportion.", "The states at the Fermi level are averaged over about 0.1 eV.", "The formation energy is relative to ω-Zr (lower in r²SCAN than its usual form), fcc Pd (ferromagnetic in r²SCAN, unlike the real metal; the moments lower that metal by about 10 meV per Pd atom) and grey Sn.", "Our list of phases has no other structure of this formula, so none was compared.", "r²SCAN puts grey tin, the reference for Sn, about 0.1 eV per atom too far below white tin, the metal (against the real difference in Mehl et al., arXiv:2010.07168). So a metal's formation energy can be about 0.1 eV too high for each Sn atom, as our fit to measured intermetallics also finds, with a wide scatter. That changes its energy above the hull only where elemental Sn is a competing phase."], "structure": {"cell": {"a": 6.806, "c": 5.611}, "sites": [["Zr", "8m", 0.1455, 0.3361, 0], ["Pd", "2a", 0, 0, 0.25], ["Sn", "2c", 0.5, 0.5, 0.25]], "relaxed_in": "r²SCAN", "before_relaxation": {"source": "a calculated one from the Alexandria database", "space_group": "P4/mcc", "cell": {"a": 6.84, "c": 5.603}, "sites": [["Zr", "8m", 0.1446, 0.3368, 0], ["Pd", "2a", 0, 0, 0.25], ["Sn", "2c", 0.5, 0.5, 0.25]]}}, "values": {"formation_energy_eV_per_atom": -0.448, "energy_above_hull_meV_per_atom": 79, "cohesive_energy_eV_per_atom": 5.47, "band_gap_eV": 0.0, "states_at_fermi_level_per_eV_per_atom": 0.97, "unenhanced_sommerfeld_coefficient_mJ_per_K2_per_mol_of_atoms": 2.29, "density_g_per_cm3": 7.54, "volume_Å3_per_atom": 21.66, "magnetic_order": "none", "formation_energy_with_spin_orbit_eV_per_atom": -0.449, "band_gap_with_spin_orbit_eV": 0.0, "states_at_fermi_level_with_spin_orbit_per_eV_per_atom": 0.97, "dimensions_of_bonding": 3, "is_polar": false, "nearest_neighbours_Å": {"Pd–Pd": 2.81, "Sn–Sn": 2.81, "Zr–Pd": 2.86}, "neighbours": {"Zr": "2 Pd at 2.86 Å, 11 Zr (1 at 2.98 and 10 at 3.35 to 3.76 Å) and 2 Sn at 3.01 Å", "Pd": "2 Pd at 2.81 Å and 8 Zr at 2.86 Å", "Sn": "2 Sn at 2.81 Å and 8 Zr at 3.01 Å"}, "lowest_mixture_of_other_formulas": [{"formula": "Zr2Pd", "space_group": "I4/mmm", "share_of_atoms": 0.5, "formation_energy_eV_per_atom": -0.49, "structure_is_from": "the Materials Project"}, {"formula": "Zr5Sn3", "space_group": "P6_3/mcm", "share_of_atoms": 0.444, "formation_energy_eV_per_atom": -0.633, "structure_is_from": "the Materials Project"}, {"formula": "Zr", "share_of_atoms": 0.056}], "energy_above_that_mixture_meV_per_atom": 79}, "notes_on_the_results": {"notes": ["No lower state came from starting with parallel or opposed spins."]}, "run_times": {"relaxation_and_ground_state": ["The learned potential PET-MAD, first guess at the structure, which DFT may not use (12 atoms): 12 s on 4 vCPUs (AMD EPYC).", "r²SCAN single point, 8 runs (12 atoms): from 13 s (175 k-points, light settings) to 65 s (175 k-points, spin-polarised, light settings) on 4 vCPUs (Intel Xeon), summing to 4.6 min.", "r²SCAN single point, 11 runs (spin-polarised, light settings): from 8 s to 33 s (both of those: 12 atoms, 175 k-points) on 16 vCPUs (Intel Xeon), summing to 3.9 min.", "r²SCAN relaxation (12 atoms, 144 k-points, 5 steps): 7 s on 16 vCPUs (Intel Xeon).", "r²SCAN single point with band energies (12 atoms, 160 k-points, bands at 90 k-points): 13 s on 16 vCPUs (Intel Xeon).", "r²SCAN single point with density of states (12 atoms, 5×5×5 k-mesh, 10×10×10 k-mesh for the density of states): 17 s on 16 vCPUs (Intel Xeon).", "r²SCAN+SOC single point with density of states (12 atoms, 5×5×5 k-mesh, 10×10×10 k-mesh for the density of states): 33 s on 16 vCPUs (Intel Xeon).", "Together these used 1.7 vCPU-hours."]}}